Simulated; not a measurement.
{"formula": "PrGeBO5", "space_group": "P3_1", "property": "refractive index and optical absorption", "method": {"name": "r²SCAN by independent particles, moved to HSE06's gap, without excitons, local fields, phonons or spin–orbit coupling", "program": "our DFT code", "known_error": "We have no test with 4f electrons held in the core, and in our tests on 54 other crystals with direct gaps over 1.2 eV, it missed the refractive index measured below the gap by 3% on average."}, "notes": ["The 4f electrons of Pr are held in the core, so every transition from or to them is missing, and the real crystal can absorb light below these onsets.", "The onsets share the error of HSE06's gap. In our tests on 19 crystals other than halides to which it gave over 6 eV, HSE06 missed the measured gap, mostly an edge of absorption, by 0.65 eV on average, and was usually too narrow.", "The remaining notes are on the crystal's structure and ground state.", "Pr is calculated as trivalent, with its 4f electrons held in the core, so their moment and levels are left out. Its PAW file is pslibrary's, regenerated with an added f projector that was set by agreement with VASP.", "Pr's filled 4f level can really lie above the anions' bands, and narrow the gap greatly.", "The gap in r²SCAN is usually too narrow, unless a real 4f level lies inside it."], "values": {"refractive_index_at_long_wavelengths": 1.8, "electronic_permittivity": 3.24, "refractive_index_at_589_nm": 1.82, "refractive_index_at_589_nm_by_polarisation": {"across c": 1.81, "along c": 1.85}, "birefringence_at_long_wavelengths": 0.042, "birefringence_at_589_nm": 0.044, "abbe_number": 57, "onset_of_direct_absorption_at_1_per_μm_eV": 6.59, "onset_above_band_gap_eV": 0.55, "onset_of_direct_absorption_at_10_per_μm_eV": 7.23, "direct_absorption_at_589_nm_per_μm": 0, "efficiency_of_an_ideal_solar_cell_0.5_μm_thick_by_direct_absorption_percent": 0.0}, "structure": {"cell": {"a": 12.109, "c": 6.788}, "sites": [["Pr", "3a", 0.0564, 0.5278, 0], ["Pr", "3a", 0.138, 0.8616, 0.3368], ["Pr", "3a", 0.39, 0.1962, 0.9975], ["Ge", "3a", 0.0545, 0.5256, 0.4991], ["Ge", "3a", 0.1388, 0.2791, 0.1716], ["Ge", "3a", 0.3874, 0.1928, 0.4976], ["B", "3a", 0.0723, 0.044, 0.9727], ["B", "3a", 0.2891, 0.5939, 0.7019], ["B", "3a", 0.622, 0.3613, 0.2953], ["O", "3a", 0.0066, 0.9696, 0.4366], ["O", "3a", 0.0109, 0.8298, 0.6801], ["O", "3a", 0.0172, 0.1702, 0.3331], ["O", "3a", 0.0939, 0.3502, 0.9937], ["O", "3a", 0.1151, 0.7495, 0.0149], ["O", "3a", 0.1521, 0.4959, 0.6614], ["O", "3a", 0.1631, 0.6487, 0.3392], ["O", "3a", 0.2959, 0.6336, 0.9062], ["O", "3a", 0.3073, 0.2266, 0.6743], ["O", "3a", 0.3094, 0.0789, 0.3192], ["O", "3a", 0.4324, 0.4127, 0.0086], ["O", "3a", 0.4436, 0.0298, 0.9877], ["O", "3a", 0.4849, 0.3208, 0.3364], ["O", "3a", 0.4967, 0.1787, 0.6564], ["O", "3a", 0.6295, 0.3277, 0.0918]], "relaxed_in": "r²SCAN", "starting_structure": "a calculated one from the Materials Project"}, "ground_state": {"method": "r²SCAN", "program": "our DFT code", "energy_above_hull_meV_per_atom": 0, "magnetic_order_without_4f_moments": "none"}, "notes_on_the_results": {"notes": ["Every transition is moved up by 1.20 eV, which makes the least direct gap 6.04 eV, as in HSE06. That is also its band gap.", "The transition across r²SCAN's least direct gap, at Γ, is forbidden or nearly so: its Kane energy 2|p|²/m is under 0.01 eV. The first transition at that point whose mean Kane energy is 1 eV or more lies 0.52 eV higher.", "Direct absorption that is under 1 per μm, but can still matter in a thick piece, begins at the least direct gap of 6.04 eV.", "Some polarisation reaches 1 per μm at 6.57 eV, and at 6.82 eV all of them do, a spread of 0.24 eV. By axis, it is first reached at 6.57 eV across c and 6.82 eV along c.", "Up to 13 eV, the mean ε₂, smoothed by 0.1 eV, has a peak of 4.2 at 9.2 eV."]}, "run_times": {"this_property": ["Our DFT code, HSE06 single point with band energies (72 atoms, 9 k-points, bands at 3 k-points): 9.4 min on 32 vCPUs (Intel Xeon).", "Our DFT code, r²SCAN single point with independent-particle optics (72 atoms, 24 k-points, 500 bands, k·p interpolation between the k-points): 4.0 min on 16 vCPUs (Intel Xeon).", "Our DFT code, r²SCAN single point with independent-particle optics (72 atoms, 24 k-points, 1 k-point for the optics, 171 empty bands): 88 s on 16 vCPUs (Intel Xeon).", "Together these used 6.5 vCPU-hours."]}}